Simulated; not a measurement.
{"material": "amorphous SiO₂/largely crystalline HfO₂ with an oxide layer of 75% Ti and 25% Pr", "family": "dipole layers between amorphous silica and largely crystalline hafnia", "design": {"dopant": "Ti", "codopant": "Pr", "share": 25}, "added_cations_1e14_per_cm2": {"Pr": 1.81, "Ti": 5.44}, "method": "Learned potentials made this structure. NEP89 quenched the two films, and PET-MAD relaxed them, and then, with every mass set to 25 u, melted the middle of the stack at 5000 K, held it at 3200 K for 4.5 ps, cooled it to 1400 K in 9 ps and then to 100 K, and relaxed it. r²SCAN in our DFT code at 500 eV (PAW, Γ point, dipole correction) then relaxed it for up to 12 steps, towards 0.12 eV/Å. Atoms tagged 0 stayed where the potentials put them, and those tagged 2 moved as one body. The undoped stacks' and crystalline oxides' values were calculated beforehand in our DFT code, with the same PAW files. A threshold shift is the vacuum step of a blank, which is the same stack with a layer of HfO₂, less this stack's. The learned potential is poor for open 4f shells, so it melted La in place of Pr, and only the DFT relaxation tells the two apart. There Pr is trivalent, with its 4f electrons held in the core, so their levels are left out of the gap.", "check_against_measurements": "This method missed its check: for six elements, differences between mean shifts were 0.32 V off, where 0.25 was allowed and predicting no change gives 0.44. That supports a large change's direction, and not its size. The other quantities are unchecked. No measured shift was compared for Pr. Measured with Ti alone, in other stacks: about +0.25 V for 1 nm of its oxide (Maeng et al., Applied Physics Letters 96, 082905, 2010).", "limits": "There is no silicon channel, gate metal or fixed charge, and the layer was put at the interface by hand. The potentials have no explicit long-range electrostatics. PET-MAD's energies favour large dipoles more than r²SCAN's do, so it probably exaggerates differences between layers. The slab's free faces can set its gap. The melt's height is fixed by an assumed volume for each oxide, which the added thickness mostly repeats.", "note": "This is one small glass. Its step scatters from glass to glass by 0.6 to 1.2 V, depending on the layer, so only the mean of many is a prediction. A state's shares are as our DFT code divides it among the atoms, and another division would give other shares.", "caution": "Some of these results are doubtful; see the notes after them.", "zero_of_the_shifts": "The blank only adds HfO₂ to HfO₂, which should shift nothing, yet its vacuum step lies 0.26 ± 0.05 V from that of the stack with no layer, for an unknown cause. So the zero of these shifts is unsure by about that much, and those from the blank were mostly more negative than the measured ones. This layer's mean shift is negative from the blank and positive from the stack with no layer, so the calculation doesn't show which way it moves a threshold.", "threshold_shift_of_all_cells_V": {"mean": -0.144, "standard_error": 0.068, "cells": 127, "mean_from_the_stack_with_no_layer": 0.122}, "r2SCAN": {"vacuum_step_hafnia_less_silica_eV": -1.802, "slab_gap_eV": 3.172, "highest_filled_state_shares": {"O": 0.94, "Si": 0.02, "Hf": 0.0, "Ti": 0.01, "Pr": 0.02}, "lowest_empty_state_shares": {"O": 0.21, "Si": 0.0, "Hf": 0.05, "Ti": 0.73, "Pr": 0.01}, "threshold_shift_V": 0.177, "largest_force_left_eV_per_angstrom": 0.078, "dopants": {"Pr": {"effective_coordination_number": 5.43, "oxygen_bond_angstrom": 2.448, "share_of_its_oxygens_on_Si": 0.42, "share_of_its_oxygens_on_Hf": 0.5}, "Ti": {"effective_coordination_number": 4.25, "oxygen_bond_angstrom": 1.867, "share_of_its_oxygens_on_Si": 0.44, "share_of_its_oxygens_on_Hf": 0.44}}, "Si_O_Si_bridges": 40, "oxygens_on_one_Si": 16, "O_O_bonds": 0}, "structure_from_the_learned_potentials": {"cell_angstrom": [10.5, 10.5, 29.0], "elements": "O Si O O O O O O O O O O O Si Si Si O O Si Si O O O O Si Si O Si Si O Si O Si O O O O Si O Si Si O O O Si O O O O O Si O O O O O O O Si O Si O Si O O Si Si Si Si O O O O Hf O O O Hf O O O Hf O O Hf O O Hf Hf O O Hf O O O O Hf O O O O Hf Hf O Hf O Hf Hf O Hf O O O Hf O O Hf O O Hf O O O Hf Hf O Hf O O O O Hf Hf O O Hf O O O O O Hf O O Ti Ti Ti O Ti O Pr O Ti O O O Pr O O O O Ti O O O O O", "tags": "10011000111011110011001000001110011011000111110101101001111000011100110012112122211122112221111112212122222121121222112122112111221221122111222111111111111111111111111", "positions_angstrom": [[7.13, 9.43, 11.02], [8.002, 7.991, 5.964], [7.133, 3.147, 7.335], [1.497, 4.032, 11.869], [8.869, 8.358, 12.571], [8.863, 3.274, 5.427], [6.727, 7.056, 5.577], [1.797, 2.548, 8.414], [7.899, 6.604, 9.425], [4.831, 3.466, 11.948], [0.995, 6.188, 10.427], [3.029, 1.208, 6.5], [0.692, 4.517, 14.208], [1.39, 9.439, 13.501], [8.236, 4.711, 12.936], [10.339, 0.226, 15.83], [7.755, 9.486, 5.302], [6.931, 1.698, 5.078], [4.739, 5.01, 11.407], [0.141, 0.856, 11.732], [6.109, 5.636, 7.71], [7.339, 0.576, 7.438], [10.401, 3.888, 9.819], [2.779, 5.827, 8.316], [5.842, 5.8, 6.123], [6.678, 1.872, 8.205], [9.803, 2.257, 7.883], [6.895, 0.259, 5.88], [4.254, 8.808, 9.383], [2.882, 9.977, 13.9], [0.327, 4.84, 11.061], [10.271, 7.116, 8.095], [10.006, 3.238, 6.564], [1.11, 10.086, 12.02], [3.39, 5.373, 10.65], [5.298, 10.439, 5.882], [5.927, 5.276, 10.329], [6.04, 2.749, 12.784], [10.113, 4.796, 7.01], [2.876, 5.554, 6.716], [8.895, 7.682, 8.754], [6.906, 1.691, 9.783], [7.381, 3.487, 12.267], [4.584, 9.958, 10.495], [8.75, 9.215, 11.248], [0.218, 2.058, 12.82], [8.03, 8.326, 7.549], [5.564, 8.386, 14.135], [1.516, 6.285, 6.131], [0.118, 10.138, 14.337], [1.218, 3.288, 13.278], [4.183, 9.732, 8.048], [6.115, 1.122, 12.471], [0.881, 2.665, 5.915], [4.234, 6.1, 5.992], [9.394, 8.754, 9.854], [0.401, 9.584, 16.826], [2.923, 7.963, 9.795], [2.488, 6.385, 9.802], [3.01, 3.944, 6.522], [10.464, 6.344, 6.671], [6.355, 4.455, 5.308], [4.367, 0.51, 7.086], [9.508, 5.083, 11.976], [0.416, 1.337, 10.219], [6.314, 6.321, 9.17], [2.219, 2.569, 6.834], [7.271, 3.165, 5.722], [0.341, 2.504, 9.129], [5.44, 7.696, 9.234], [9.401, 7.14, 5.665], [5.075, 1.674, 7.988], [7.483, 1.7, 20.195], [9.236, 10.1, 23.494], [9.134, 7.02, 18.188], [2.396, 2.63, 14.174], [5.736, 8.637, 22.1], [9.23, 5.914, 19.861], [2.236, 0.86, 21.914], [2.237, 3.385, 22.102], [7.486, 0.894, 23.87], [4.948, 5.176, 16.905], [6.146, 9.285, 18.89], [6.294, 1.263, 17.977], [7.485, 7.518, 22.39], [3.984, 6.144, 23.862], [0.689, 10.077, 19.672], [5.349, 2.024, 16.129], [2.236, 10.102, 23.495], [3.987, 8.952, 23.922], [9.234, 0.854, 21.911], [5.446, 0.641, 19.815], [3.874, 3.429, 16.402], [8.783, 9.724, 18.684], [3.574, 5.446, 18.332], [7.618, 7.285, 20.354], [7.661, 3.058, 18.474], [3.986, 0.894, 23.865], [2.236, 8.635, 22.103], [0.497, 1.693, 16.014], [5.737, 6.111, 21.909], [2.245, 6.266, 19.543], [3.986, 2.269, 22.395], [9.236, 3.38, 22.106], [5.736, 4.853, 23.491], [7.483, 3.704, 23.92], [3.984, 7.52, 22.392], [0.414, 3.237, 18.252], [7.485, 8.952, 23.917], [0.086, 8.524, 18.468], [6.289, 6.41, 18.026], [0.487, 3.701, 23.92], [7.913, 4.458, 19.774], [5.737, 10.103, 23.494], [9.238, 8.631, 22.102], [0.483, 6.142, 23.87], [9.449, 0.697, 19.888], [3.9, 7.335, 20.262], [9.239, 6.104, 21.909], [2.317, 0.918, 19.753], [2.23, 6.108, 21.912], [3.986, 3.703, 23.92], [9.105, 4.107, 17.324], [7.31, 10.002, 17.29], [0.485, 7.515, 22.396], [6.666, 5.815, 15.67], [5.812, 7.445, 19.587], [3.776, 10.154, 19.474], [0.486, 8.951, 23.922], [7.485, 6.145, 23.862], [4.058, 2.05, 20.259], [2.236, 4.852, 23.493], [7.485, 2.267, 22.396], [0.396, 7.346, 20.26], [6.259, 3.614, 17.177], [0.486, 2.266, 22.394], [5.736, 3.386, 22.1], [9.569, 6.255, 15.705], [7.291, 5.996, 13.205], [0.479, 2.106, 20.259], [5.738, 0.86, 21.913], [9.236, 4.852, 23.494], [0.484, 0.892, 23.866], [9.316, 1.88, 18.304], [7.969, 6.643, 16.631], [6.106, 0.371, 10.812], [9.906, 4.485, 15.577], [2.044, 2.031, 18.11], [4.188, 9.632, 15.12], [1.178, 4.118, 16.629], [7.644, 9.627, 13.939], [8.663, 4.015, 14.365], [2.352, 2.376, 16.004], [1.593, 7.287, 17.961], [5.98, 0.027, 15.698], [8.689, 0.316, 15.944], [1.953, 6.698, 15.552], [7.637, 8.342, 16.177], [4.2, 5.994, 15.253], [3.603, 0.95, 16.02], [9.117, 0.266, 11.714], [5.703, 6.547, 14.08], [4.74, 6.021, 12.654], [1.37, 7.868, 13.768], [5.851, 2.754, 14.382], [3.507, 8.484, 16.137], [0.566, 4.862, 19.454]]}, "structure_after_r2SCAN": {"cell_angstrom": [10.5, 10.5, 29.0], "elements": "O Si O O O O O O O O O O O Si Si Si O O Si Si O O O O Si Si O Si Si O Si O Si O O O O Si O Si Si O O O Si O O O O O Si O O O O O O O Si O Si O Si O O Si Si Si Si O O O O Hf O O O Hf O O O Hf O O Hf O O Hf Hf O O Hf O O O O Hf O O O O Hf Hf O Hf O Hf Hf O Hf O O O Hf O O Hf O O Hf O O O Hf Hf O Hf O O O O Hf Hf O O Hf O O O O O Hf O O Ti Ti Ti O Ti O Pr O Ti O O O Pr O O O O Ti O O O O O", "tags": "10011000111011110011001000001110011011000111110101101001111000011100110012112122211122112221111112212122222121121222112122112111221221122111222111111111111111111111111", "positions_angstrom": [[7.254, 9.565, 11.231], [8.002, 7.991, 5.964], [7.133, 3.147, 7.335], [1.66, 4.053, 11.814], [8.994, 8.352, 12.685], [8.863, 3.274, 5.427], [6.727, 7.056, 5.577], [1.797, 2.548, 8.414], [7.943, 6.568, 9.402], [5.008, 3.723, 12.178], [1.079, 6.2, 10.412], [3.029, 1.208, 6.5], [0.922, 4.581, 14.168], [1.801, 9.606, 13.528], [8.434, 4.753, 12.999], [10.795, 0.365, 15.881], [7.755, 9.486, 5.302], [6.931, 1.698, 5.078], [4.867, 5.218, 11.515], [0.359, 0.878, 11.775], [6.109, 5.636, 7.71], [7.339, 0.576, 7.438], [10.449, 3.89, 9.841], [2.779, 5.827, 8.316], [5.842, 5.8, 6.123], [6.678, 1.872, 8.205], [9.803, 2.257, 7.883], [6.895, 0.259, 5.88], [4.329, 8.834, 9.386], [3.284, 10.196, 13.9], [0.446, 4.846, 11.05], [10.271, 7.116, 8.095], [10.006, 3.238, 6.564], [1.441, 10.197, 12.037], [3.511, 5.506, 10.725], [5.298, 10.439, 5.882], [6.004, 5.324, 10.365], [6.215, 2.889, 12.889], [10.113, 4.796, 7.01], [2.876, 5.554, 6.716], [8.895, 7.682, 8.754], [6.911, 1.688, 9.791], [7.621, 3.485, 12.353], [4.698, 9.974, 10.499], [8.858, 9.197, 11.356], [0.472, 2.095, 12.857], [8.03, 8.326, 7.549], [5.963, 8.618, 14.209], [1.516, 6.285, 6.131], [0.524, 10.289, 14.378], [1.465, 3.354, 13.258], [4.183, 9.732, 8.048], [6.145, 1.273, 12.554], [0.881, 2.665, 5.915], [4.234, 6.1, 5.992], [9.359, 8.74, 9.901], [0.844, 9.684, 16.841], [2.992, 7.998, 9.779], [2.572, 6.42, 9.805], [3.01, 3.944, 6.522], [10.464, 6.344, 6.671], [6.355, 4.455, 5.308], [4.367, 0.51, 7.086], [9.681, 5.117, 12.022], [0.443, 1.341, 10.234], [6.355, 6.327, 9.16], [2.219, 2.569, 6.834], [7.271, 3.165, 5.722], [0.348, 2.501, 9.132], [5.523, 7.731, 9.234], [9.401, 7.14, 5.665], [5.075, 1.674, 7.988], [8.011, 1.972, 20.303], [9.777, 10.357, 23.608], [9.634, 7.269, 18.27], [2.71, 2.808, 14.157], [6.277, 8.894, 22.214], [9.748, 6.191, 19.963], [2.777, 1.116, 22.028], [2.778, 3.642, 22.216], [8.028, 1.15, 23.983], [5.392, 5.398, 16.973], [6.668, 9.513, 19.043], [6.793, 1.495, 18.095], [8.026, 7.775, 22.504], [4.526, 6.401, 23.975], [1.219, 10.375, 19.713], [5.758, 2.227, 16.269], [2.778, 10.359, 23.609], [4.528, 9.209, 24.035], [9.775, 1.111, 22.025], [5.97, 0.884, 19.926], [4.292, 3.658, 16.454], [9.29, 10.015, 18.781], [4.049, 5.687, 18.425], [8.155, 7.538, 20.465], [8.143, 3.326, 18.565], [4.528, 1.151, 23.979], [2.778, 8.892, 22.217], [1.006, 1.795, 16.103], [6.278, 6.368, 22.022], [2.762, 6.542, 19.644], [4.527, 2.526, 22.508], [9.777, 3.637, 22.219], [6.278, 5.11, 23.604], [8.024, 3.961, 24.034], [4.526, 7.777, 22.506], [0.909, 3.536, 18.311], [8.026, 9.209, 24.031], [0.571, 8.789, 18.579], [6.762, 6.626, 18.131], [1.029, 3.958, 24.034], [8.462, 4.71, 19.868], [6.278, 10.36, 23.608], [9.779, 8.888, 22.216], [1.025, 6.399, 23.984], [9.973, 0.99, 19.984], [4.428, 7.592, 20.373], [9.781, 6.36, 22.023], [2.838, 1.234, 19.833], [2.772, 6.365, 22.025], [4.528, 3.96, 24.034], [9.527, 4.356, 17.373], [7.781, 10.221, 17.398], [1.027, 7.772, 22.509], [7.055, 6.134, 15.739], [6.34, 7.656, 19.708], [4.281, 10.463, 19.5], [1.028, 9.208, 24.036], [8.027, 6.402, 23.975], [4.596, 2.316, 20.373], [2.777, 5.109, 23.607], [8.026, 2.524, 22.509], [0.912, 7.622, 20.37], [6.685, 3.844, 17.29], [1.028, 2.523, 22.508], [6.277, 3.643, 22.214], [9.994, 6.47, 15.745], [7.435, 6.002, 13.206], [1.003, 2.387, 20.372], [6.28, 1.117, 22.027], [9.778, 5.108, 23.608], [1.025, 1.148, 23.98], [9.833, 2.179, 18.409], [8.404, 6.868, 16.707], [6.162, 0.432, 10.919], [10.24, 4.685, 15.583], [2.529, 2.341, 18.19], [4.588, 9.876, 15.147], [1.573, 4.337, 16.598], [8.03, 9.901, 14.056], [8.901, 4.192, 14.472], [2.768, 2.609, 15.99], [2.088, 7.55, 18.07], [6.405, 0.237, 15.833], [9.153, 0.516, 16.027], [2.33, 6.942, 15.697], [8.103, 8.58, 16.274], [4.567, 6.201, 15.337], [4.014, 1.18, 16.038], [9.362, 0.216, 11.876], [5.976, 6.764, 14.096], [4.917, 6.344, 12.673], [1.805, 8.047, 13.842], [6.188, 2.909, 14.502], [3.893, 8.738, 16.163], [1.082, 5.147, 19.514]]}, "notes_on_the_results": {"known_limit": "Where our DFT code holds a lanthanide's 4f shell in the core, it uses pslibrary's PAW files with an added f projector. That projector was set by agreement with VASP, so a repeat in VASP isn't wholly independent. "}, "run_times": ["melt and quench of 2 cells with the learned potential PET-MAD, 64 runs (167 atoms): 2,218 to 6,392 s each on 4 vCPUs (AMD EPYC, Intel Xeon).", "r²SCAN relaxation in our DFT code, 128 runs (167 atoms): 130 to 1,013 s each on 16 vCPUs (AMD EPYC, Intel Xeon).", "HSE06 single point in our DFT code, 4 runs (167 atoms): 500 to 757 s each on 16 vCPUs (AMD EPYC)."]}